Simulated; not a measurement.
{"formula": "Y2Fe2Si2C", "space_group": "C2/m", "property": "electric field gradients and quadrupole couplings", "method": {"name": "r²SCAN", "program": "dft", "known_error": "In our tests on 74 crystals, none a known magnet or with a U, 83 quadrupole couplings lay typically 10% from the measured ones, but small ones can be far off, and in four salts with nearly degenerate d orbitals Fe's Mössbauer splittings were mostly 1.6 to 3 times too large."}, "notes": ["The gradients are for atoms at rest. Vzz is the tensor's principal value of largest size.", "The gradients are those of the magnetic state, whose order, uneven filling of the orbitals or slight distortion can give a site a gradient or an asymmetry that the structure's symmetry forbids. Where it makes a site's atoms differ, the largest is given.", "The remaining notes are on the crystal's structure and ground state.", "r²SCAN can give a metal moments that are too large, or that the real one lacks, and can choose the wrong order."], "caution": "Some of these results are doubtful; see the notes after them.", "structure": {"cell": {"a": 10.712, "b": 3.938, "c": 6.811, "beta": 130.12}, "sites": [["Y", "4i", 0.4413, 0, 0.7069], ["Fe", "4i", 0.2007, 0, 0.0979], ["Si", "4i", 0.1595, 0, 0.7143], ["C", "2a", 0, 0, 0]], "relaxed_in": "r²SCAN", "starting_structure": "a calculated one from the Materials Project"}, "values": {"sites": {"Y": {"Vzz_1e21_V_per_m2": -1.22, "asymmetry": 0.47}, "Fe": {"Vzz_1e21_V_per_m2": -2.77, "asymmetry": 0.53}, "Si": {"Vzz_1e21_V_per_m2": 3.92, "asymmetry": 0.69}, "C": {"Vzz_1e21_V_per_m2": -2.83, "asymmetry": 0.45, "Vzz_axis": "towards a neighbouring Fe"}}}, "ground_state": {"method": "r²SCAN", "program": "dft", "energy_above_hull_meV_per_atom": 0, "magnetic_order": "antiferromagnetic"}, "notes_on_the_results": {"notes": ["By Löwdin's projections, C's p orbital along the axis of Vzz holds 1.20 electrons, and the two across it 1.10 each on average. These counts move charge from anions to cations, so they compare only between sites with like neighbours, and to about 0.03 electron. So small an imbalance says little about the gradient.", "At Y, Fe and Si, a coarser mesh of k-points may change the gradient by up to a quarter, or by 0.04 × 10²¹ V/m² where it is small.", "The remaining notes are on the crystal's structure and ground state.", "In its magnetic order, a distortion shifts atoms by up to 0.02 Å, which is averaged out in the structure that is given."]}, "run_times": {"this_property": ["r²SCAN single point with electric field gradients, 2 runs (14 atoms, spin-polarised): 1.8 min (486 k-points) and 3.1 min (847 k-points) on 16 vCPUs (AMD EPYC).", "r²SCAN single point (14 atoms, 432 k-points, spin-polarised): 97 s on 16 vCPUs (AMD EPYC).", "Together these used 1.7 vCPU-hours."]}}